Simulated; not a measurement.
{"formula": "Fr2Ga2Sb2O7", "space_group": "P-3m1", "property": "spin–orbit splittings at the band edges", "method": {"name": "r²SCAN with spin–orbit coupling", "program": "dft", "known_error": "In our tests on 11 semiconductors with no atom heavier than tellurium, r²SCAN's split-off energies were typically 5% under the measured ones (in Carrier and Wei, arXiv:cond-mat/0403409), while its gaps are usually too narrow, and its spin splittings have had only one test against measurement (Sakano et al., arXiv:1205.3005)."}, "notes": ["The bands, and so the gap, were made self-consistent with spin–orbit coupling, with no atom moved.", "The crystal has an inversion, which with time reversal keeps every level twofold, so no band's spins are split.", "The remaining notes are on the crystal's structure and ground state.", "Nearly all the compounds of Fr from which the hull is built are copies of like elements' compounds, so a missing competing phase is likelier than usual.", "The gap in r²SCAN is typically 20 to 30% too narrow, by our tests."], "structure": {"cell": {"a": 5.831, "c": 9.407}, "sites": [["Fr", "2d", "1/3", "2/3", 0.3992], ["Ga", "2c", 0, 0, 0.1893], ["Sb", "2d", "1/3", "2/3", 0.8507], ["O", "1a", 0, 0, 0], ["O", "6i", 0.1708, 0.8292, 0.7369]], "relaxed_in": "r²SCAN", "starting_structure": "a guess, made by putting other elements into another crystal's structure, with its cell estimated from like compounds, by learned potentials and a fit to DFT's volumes"}, "values": {"r²SCAN_gap_without_the_coupling_eV": 3.96, "r²SCAN_gap_with_the_coupling_eV": 3.94, "valence_top_at": "H", "conduction_bottom_at": "K", "valence_spin_splitting_meV": 0, "valence_spin_splitting_coefficient_α_eV_Å": 0, "conduction_spin_splitting_meV": 0, "conduction_spin_splitting_coefficient_α_eV_Å": 0}, "ground_state": {"method": "r²SCAN", "program": "dft", "energy_above_hull_meV_per_atom": 0, "magnetic_order": "none"}, "notes_on_the_results": {"notes": ["Without the coupling, neither edge is a threefold level that lies clear of the other bands, so no split-off energy is given."]}, "run_times": {"this_property": ["r²SCAN+SOC single point with band energies (13 atoms, 36 k-points, with a search for the band edges over many further k-points): 6.5 min on 16 vCPUs (Intel Xeon)."]}}